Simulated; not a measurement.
{"formula": "Ge3Te2Se", "space_group": "C2/m", "property": "band gap", "method": {"name": "HSE06, without phonons or spin–orbit coupling, but for the values that name the coupling", "program": "dft", "known_error": "In our tests on 27 semiconductors to which it gave under 1 eV, HSE06 missed the measured gap by 0.2 eV on average."}, "notes": ["The change that spin–orbit coupling makes to the gap is from HSE06 made self-consistent with it.", "In our tests on 16 gaps under 4 eV, HSE06 with the coupling was 0.2 eV narrower than measured on average, and it can be 1 eV narrower in an ionic crystal.", "Coordinates of k are in the reciprocal axes of the conventional cell.", "The remaining notes are on the crystal's structure and ground state.", "The ground state's two gaps alone don't show whether spin–orbit coupling has inverted the bands."], "caution": "Some of these results are doubtful; see the notes after them.", "structure": {"cell": {"a": 7.139, "b": 12.375, "c": 7.133, "beta": 109.54}, "sites": [["Ge", "4i", 0.2383, 0, 0.7408], ["Ge", "8j", 0.2489, 0.1714, 0.2613], ["Te", "2a", 0, 0, 0], ["Te", "2d", 0, 0.5, 0.5], ["Te", "4g", 0, 0.3373, 0], ["Se", "4h", 0, 0.1682, 0.5]], "relaxed_in": "r²SCAN+rVV10", "starting_structure": "a calculated one from the Alexandria database"}, "values": {"band_gap_eV": 0.47, "gap_type": "direct", "valence_top_at": "zone-boundary point k = (0, 1, 0)", "conduction_bottom_at": "zone-boundary point k = (0, 1, 0)", "least_direct_gap_eV": 0.47, "band_gap_with_spin_orbit_eV": 0.32, "least_direct_gap_with_spin_orbit_eV": 0.32}, "ground_state": {"method": "r²SCAN+rVV10", "program": "dft", "energy_above_hull_meV_per_atom": 73, "band_gap_eV": 0.18, "band_gap_with_spin_orbit_eV": 0.06, "magnetic_order": "none"}, "notes_on_the_results": {"notes": ["The conduction bands are as low at Γ, to within 0.01 eV.", "In so narrow a gap the coupling may have inverted the bands, which this calculation doesn't check.", "The remaining notes are on the crystal's structure and ground state.", "Another structure of this formula, one from OQMD in space group P3m1, lies 28 meV per atom below the crystal."]}, "run_times": {"this_property": ["HSE06 single point with band energies, 10 runs (12 atoms): from 18 s (18 k-points, bands at 5 k-points) to 46 s (4×4×4 k-mesh, bands at 5 k-points) on 16 vCPUs (AMD EPYC), summing to 4.7 min.", "HSE06+SOC single point (12 atoms, 36 k-points): 3.9 min on 16 vCPUs (AMD EPYC).", "HSE06+SOC single point with band energies, 4 runs (12 atoms, 36 k-points): from 2.8 min (bands at 5 k-points) to 4.1 min (bands at 15 k-points) on 32 vCPUs (AMD EPYC), summing to 13 min.", "Together these used 9.4 vCPU-hours."]}}